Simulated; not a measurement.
{"formula": "Li3BS3", "space_group": "Pnma", "property": "point defect", "of": {"defect": "interstitial Li"}, "method": {"name": "HSE06 supercell at one k-point, with the atoms held where r²SCAN left them after a search in PBEsol, and corrected for its size", "program": "VASP 6.6.1, with our DFT code for the band gap and the permittivities, and pydefect 0.10.1 for the correction"}, "notes": ["Charges from +1 to −1 were calculated, in a supercell of 56 atoms whose images lie 10.2 Å apart. There, at one mean-value k-point, away from Γ, VASP relaxed seven defect structures with PBEsol, and then, with r²SCAN, the best at each charge that the defect held. A relaxation stops, often at its first step in the second functional, once it is predicted to gain under 4 meV more in the first or 8 meV in the second, and that gain is counted. One that runs out of steps may have up to 50 meV left. The size correction (after Kumagai and Oba) uses a static permittivity of 5.4 to 7.3 by axis.", "A charge more negative than 0 would be unusual for this defect, and isn't counted.", "Only its likeliest places were calculated, so a lower one may have been missed. Only the nearest neighbours are listed, so longer bonds may be left out.", "The remaining notes are on the crystal's structure and ground state.", "The gap in r²SCAN is typically 20 to 30% too narrow, by our tests."], "caution": "Some of these results are doubtful; see the notes after them.", "structure": {"cell": {"a": 8.117, "b": 10.099, "c": 6.164}, "sites": [["Li", "4c", 0.0045, 0.25, 0.0479], ["Li", "8d", 0.17, 0.5095, 0.6039], ["B", "4c", 0.3809, 0.25, 0.8824], ["S", "4c", 0.2976, 0.25, 0.1584], ["S", "8d", 0.078, 0.5939, 0.2417]], "relaxed_in": "r²SCAN", "starting_structure": "a measured one from the Crystallography Open Database"}, "values": {"host_band_gap_eV": 4.13, "stable_charges": [1, 0], "further_charges_may_be_stable": true, "transition_levels": [{"charges": "+1/0", "above_valence_band_eV": 3.37, "below_conduction_band_eV": 0.77}]}, "ground_state": {"method": "r²SCAN", "program": "our DFT code", "energy_above_hull_meV_per_atom": 0, "magnetic_order": "none"}, "notes_on_the_results": {"notes": ["VASP then ran HSE06 on four of the defect's structures and on the perfect cell, with the atoms held. Those are the states that were stable in r²SCAN or might become so, and the hybrid hasn't tested any other charge. The valence-band top is the perfect cell's highest level, moved by r²SCAN's step from its k-point to the true top, and the gap of 4.1 eV is HSE06's by our DFT code.", "As the Fermi level rises through the gap, the defect's charge seems to go from +1 to 0, then −1. (+1/0) lies 3.37 eV above the valence-band top and 0.77 eV below the conduction-band bottom. (0/−1) isn't settled, and came out 3.50 eV above the valence-band top and 0.63 eV below the conduction-band bottom.", "Counting from the valence-band top, the study from r²SCAN's energies, in the same gap, has (+1/0) at 2.83 eV. That study's energy at a charge of 0 isn't plain r²SCAN's, whose self-interaction tends to spread a carrier. The trapped electron's energy is taken from its orbital, as calculated in the same structure without that carrier. Not all of that study's levels are settled.", "At a charge of +1, it has 4 S at 2.41 to 2.51 Å and 3 Li at 2.82 to 2.92 Å, and one Li atom has moved 1.4 Å away from it. At a charge of 0, with one unpaired electron and 62% of the atoms' spin on one B, it has 4 S at 2.42 to 2.56 Å and 2 Li at 2.78 to 2.87 Å, and one Li atom has moved 1.5 Å away from it. At a charge of −1, it has 4 S at 2.31 to 2.49 Å, 2 B at 2.55 to 2.71 Å and 1 Li at 2.59 Å, and 2 B atoms have moved 1.2 to 1.3 Å off their sites.", "With self-interaction taken out, the study in r²SCAN traps an electron 1.30 eV from the conduction-band bottom, at a charge of 0. Methods can differ by half an eV or more on such a carrier, even on one structure.", "At a charge of −1 the defect has more electrons than its kind usually holds. The extra electrons may be trapped on the host's atoms beside it, and no run shows whether they would be lower if trapped far away.", "No starting structure put a second electron into the first one's distortion, so a state with two may lie lower than any here, which would deepen its level or add one.", "HSE06 often makes so wide a gap too narrow, by a few tenths of an eV or, in the widest, by over 2 eV, so levels may lie further from one edge or both than is given, and one just inside the true gap may be missed.", "The remaining notes are on the crystal's structure and ground state.", "Only estimates put some other structures of this formula higher, so one may still be lower. They rest partly on a stored DFT result in ABINIT's r²SCAN, shifted by a fit to the scale of our DFT code's r²SCAN, and partly on a structure that a learned potential relaxed, and DFT didn't."], "on_the_method": {"known_error": "This sort of defect wasn't checked systematically, but donors' levels deeper than 0.1 eV were 0.3 eV from measured ones on average, and anion vacancies' 0.5 eV."}}, "run_times": {"this_property": ["Our DFT code, r²SCAN single point (28 atoms, 24 k-points): 9 s on 4 vCPUs (AMD EPYC).", "Our DFT code, HSE06 single point with band energies (28 atoms, 12 k-points, bands at 4 k-points): 93 s on 16 vCPUs (AMD EPYC).", "Our DFT code, r²SCAN single point with band energies (28 atoms, 54 k-points, bands at 4 k-points): 5 s on 16 vCPUs (AMD EPYC).", "Our DFT code, r²SCAN DFPT Γ-point phonons, permittivity and Born charges with their ground state (28 atoms, 24 k-points, further k-points of its own for the field's response): 48 s on 16 vCPUs (AMD EPYC).", "pydefect, finite-size charge corrections, 15 runs: 2 to 8 s each on 4 vCPUs (AMD EPYC), summing to 58 s.", "Its runs, timed or not, include those on the perfect crystal, and the semilocal search for the defect's structures."]}}